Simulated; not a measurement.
{"formula": "YCu5", "space_group": "P6/mmm", "property": "surface energy and work function", "of": {"face": "(1 0 -1 1)", "termination": "half a plane of Cu, with Cu at 0.49 Å and YCu2 at 1.48 Å beneath it as cut"}, "method": {"name": "r²SCAN on a slab", "program": "dft", "known_error": "In our r²SCAN tests, work functions were 0.2 eV too low on average and up to 0.7 (37 faces of 16 crystals), and five elements' mean surface energies within 21% of measurement; compounds' are untested."}, "notes": ["The surface stress is rough: in our test on one face of a metal, it went from 0.8 to 1.9 N/m with the mesh and the thickness.", "The cut leaves half of one plane on each side, and a face that ends in a whole plane can have very different values.", "The cut breaks 33.8 Cu–Cu (2.48 to 2.89 Å) and 27.1 Y–Cu (2.89 to 3.21 Å) bonds per nm², for the two new faces together.", "The slab is bare and stoichiometric. A learned potential (PET-OMat) chose its cut and starting positions, from which r²SCAN relaxed it. A reconstruction may have been missed, and no other thickness was tried."], "caution": "The crystal's structure or ground state is in some doubt; see the notes after the results.", "values": {"surface_energy_J_per_m2": 1.65, "work_function_eV": 4.13, "tensile_surface_stress_averaged_over_directions_N_per_m": 0.7, "outer_atoms_move_out_from_slab_middle_A": {"Cu": -0.19}}, "structure": {"cell": {"a": 4.998, "c": 4.033}, "sites": [["Y", "1a", 0, 0, 0], ["Cu", "2c", "1/3", "2/3", 0], ["Cu", "3g", 0.5, 0, 0.5]], "relaxed_in": "r²SCAN", "starting_structure": "a measured one from the Crystallography Open Database", "slab": {"atoms": 60, "thickness_A": 14.8, "surface_cell": {"a": 6.42, "b": 9.55, "gamma": 74.6}}}, "ground_state": {"method": "r²SCAN", "program": "dft", "energy_above_hull_meV_per_atom": 0, "magnetic_order": "none"}, "notes_on_the_results": {"notes": ["Another cut of this face gives 1.64 J/m², as the mean of its two sides.", "Another cut of this face gives 1.62 J/m², as the mean of its two sides.", "The remaining notes are on the crystal's structure and ground state.", "Learned potentials relaxed some other structures of this formula and put them higher, and DFT didn't calculate them, so one may still be lower."]}, "run_times": {"this_property": ["The learned potential PET-OMat, first guess at the structure, which DFT may not use (6 atoms): 8 s on 4 vCPUs (Intel Xeon).", "The learned potential PET-OMat, screening and relaxations of candidate slabs, 3 runs (at most 112 atoms): from 42 s (1 face) to 3.5 min (12 faces) on 16 vCPUs, summing to 4.9 min.", "r²SCAN relaxation in a fixed cell, 5 runs (cell with vacuum, 4 steps): from 21 s (24 atoms, 64 k-points) to 2.1 min (60 atoms, 24 k-points) on 16 vCPUs, summing to 5.4 min.", "r²SCAN single point, 6 runs: from 16 s (24 atoms, 121 k-points, cell with vacuum) to 3.4 min (60 atoms, 54 k-points, cell with vacuum) on 16 vCPUs, summing to 8.4 min.", "r²SCAN single point, 3 runs (6 atoms): from 14 s (2,057 k-points) to 38 s (2,662 k-points) on 4 vCPUs, summing to 86 s.", "Together these used 5.1 vCPU-hours.", "These runs were for 5 cuts of its faces together."]}}